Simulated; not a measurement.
{"formula": "Ba3SrCl8", "space_group": "I4/mmm", "property": "effective masses", "method": {"name": "r²SCAN+rVV10 without spin–orbit coupling or phonons, as the bare bands' conductivity masses, averaged over each edge's carriers at 300 K", "program": "The DFT code and BoltzTraP2 26.3.1", "known_error": "In our tests against HSE06 with spin–orbit coupling, r²SCAN's mean masses were 8% off for the electrons of 12 semiconductors and 13% off for the holes of nine, which were mostly too light."}, "notes": ["A carrier's mass is the harmonic mean over directions.", "The distance to the next band is the least at one k-point, among the states within 0.1 eV of the edge.", "Coordinates of k are in the reciprocal axes of the conventional cell.", "The remaining notes are on the crystal's structure and ground state.", "The gap of a halide in r²SCAN+rVV10 is typically 25 to 35% too narrow, by our tests."], "structure": {"cell": {"a": 7.208, "c": 14.407}, "sites": [["Ba", "2a", 0, 0, 0], ["Ba", "4d", 0, 0.5, 0.25], ["Sr", "2b", 0, 0, 0.5], ["Cl", "16m", 0.2443, 0.2443, 0.3777]], "relaxed_in": "r²SCAN+rVV10", "starting_structure": "a calculated one from the Alexandria database"}, "values": {"electron_mass_mₑ": 0.85, "electron_masses_by_direction_mₑ": {"in the ab plane": 0.81, "along c": 0.96}, "electron_density_of_states_mass_mₑ": 0.83, "effective_density_of_conduction_states_at_300_K_per_cm3": 1.9e+19, "conduction_bottom_at": "zone-boundary point k = (0, 0, 1)", "distance_to_the_next_conduction_band_eV": 0.39, "hole_mass_mₑ": 1.4, "hole_masses_by_direction_mₑ": {"in the ab plane": 1.4, "along c": 1.4}, "hole_density_of_states_mass_mₑ": 4.3, "effective_density_of_valence_states_at_300_K_per_cm3": 2.3e+20, "valence_top_at": "zone-boundary point k = (0, 0, 1)", "distance_to_the_next_valence_band_eV": 0.0}, "ground_state": {"method": "r²SCAN+rVV10", "program": "dft", "energy_above_hull_meV_per_atom": 22, "magnetic_order": "none"}, "run_times": {"this_property": ["r²SCAN+rVV10 single point with band energies (12 atoms, 32 k-points, bands at 20 k-points): 17 s on 4 vCPUs (Intel Xeon).", "r²SCAN+rVV10 single point with band energies, 5 runs (12 atoms, 32 k-points): from 13 s (bands at 172 k-points) to 19 s (bands at 320 k-points) on 16 vCPUs, summing to 82 s.", "BoltzTraP2, band interpolation and Boltzmann transport (12 atoms, 12 bands, 535 irreducible k-points): 11 s on 4 vCPUs (AMD EPYC).", "Together these used 24 vCPU-minutes."]}}